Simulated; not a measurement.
{"series": "On MgF₂(110), one Mg atom takes one hfac after another", "what_changes": "their number", "about": "These values are gathered from the members' own records, and the series may have further members that aren't given here. A pair of members is compared in the methods that have both. The methods disagree on it if two put it in opposite orders, each by more than any stated margin, and it's otherwise too close to tell if one is within that margin. Signs are counted likewise. A percentage is null where the mean size is within the margin. Agreement between methods doesn't show that they're right.", "quantities": [{"quantity": "the energy to take up the last ligand from its acid, in eV", "methods_and_checks": ["A model of a step in thermal atomic layer etching. Materials and reagents are varied systematically, so this pair needn't be a known or workable etch. Each value is the energy of its equation's right side less the left, so a large positive one is a very unfavourable step. What isn't in square brackets is a gas. Each gas is the one written molecule, though some would condense or form dimers, as those of Al and Ga do strongly. Plane-wave PAW DFT, with no zero-point terms. Learned potentials proposed the structures, r²SCAN+rVV10 converged them, and any other method is a single point on those. RPBE has no dispersion term, so can put a state that dispersion binds, as it does a large adsorbed molecule, far too high. This sort missed our check against the temperatures at which chlorosilanes and TiCl₄ begin to etch fluoride powders, which tests only an order. Over 17 cases, the energy of an atom's whole removal from one flat face in r²SCAN+rVV10 put 28 of 38 like pairs (74%) in the measured order, where the mark was 75% and chance gives 50%. Those cases rest on seven slabs, and no other ligand or sort of surface was tested. With two or more ligands on the atom, one search alone can miss a far lower form. "], "members": [{"member": "1", "note": "[surface] + Hhfac → [Mg with 1 hfac] + HF. hfac is hexafluoroacetylacetonate.", "r²SCAN+rVV10": -0.69, "HSE06-D3(BJ)": -0.56, "rev-vdW-DF2": -0.41, "RPBE": 0.62, "ωB97M-V": -0.7}, {"member": "2", "note": "[Mg with 1 hfac] + Hhfac → [Mg with 2 hfac] + HF. hfac is hexafluoroacetylacetonate. By a learned potential, the surface with 2 hfac on its Mg atom and 2 F fewer is metastable by about 1.1 eV.", "r²SCAN+rVV10": 0.47, "HSE06-D3(BJ)": 0.62, "rev-vdW-DF2": 0.72, "RPBE": 1.94, "ωB97M-V": 0.45}], "agreement": {"margin": 0.03, "all methods but RPBE": {"on_each_member's_sign": {"agree": 2, "disagree": 0}, "on_each_pair's_order": {"agree": 1, "disagree": 0}}, "all methods": {"on_each_member's_sign": {"agree": 1, "disagree": 1}, "on_each_pair's_order": {"agree": 1, "disagree": 0}}, "HSE06-D3(BJ) against r²SCAN+rVV10": {"on_each_member's_sign": {"agree": 2, "disagree": 0}, "on_each_pair's_order": {"agree": 1, "disagree": 0}, "mean_difference": 0.14, "mean_absolute_difference_as_percent_of_the_mean_size": 24.1, "mean_absolute_difference_in_changes_between_members_as_percent_of_their_mean_size": 1.7}, "rev-vdW-DF2 against r²SCAN+rVV10": {"on_each_member's_sign": {"agree": 2, "disagree": 0}, "on_each_pair's_order": {"agree": 1, "disagree": 0}, "mean_difference": 0.265, "mean_absolute_difference_as_percent_of_the_mean_size": 45.7, "mean_absolute_difference_in_changes_between_members_as_percent_of_their_mean_size": 2.6}, "ωB97M-V against r²SCAN+rVV10": {"on_each_member's_sign": {"agree": 2, "disagree": 0}, "on_each_pair's_order": {"agree": 1, "disagree": 0}, "mean_difference": -0.015, "mean_absolute_difference_as_percent_of_the_mean_size": 2.6, "mean_absolute_difference_in_changes_between_members_as_percent_of_their_mean_size": 0.9}, "RPBE against r²SCAN+rVV10": {"on_each_member's_sign": {"agree": 1, "disagree": 1}, "on_each_pair's_order": {"agree": 1, "disagree": 0}, "mean_difference": 1.39, "mean_absolute_difference_as_percent_of_the_mean_size": 239.7, "mean_absolute_difference_in_changes_between_members_as_percent_of_their_mean_size": 13.8}}}, {"quantity": "the energy for the atom to leave with its ligands, in eV", "methods_and_checks": ["A model of a step in thermal atomic layer etching. Materials and reagents are varied systematically, so this pair needn't be a known or workable etch. Each value is the energy of its equation's right side less the left, so a large positive one is a very unfavourable step. What isn't in square brackets is a gas. Each gas is the one written molecule, though some would condense or form dimers, as those of Al and Ga do strongly. Plane-wave PAW DFT, with no zero-point terms. Learned potentials proposed the structures, r²SCAN+rVV10 converged them, and any other method is a single point on those. RPBE has no dispersion term, so can put a state that dispersion binds, as it does a large adsorbed molecule, far too high. This sort missed our check against the temperatures at which chlorosilanes and TiCl₄ begin to etch fluoride powders, which tests only an order. Over 17 cases, the energy of an atom's whole removal from one flat face in r²SCAN+rVV10 put 28 of 38 like pairs (74%) in the measured order, where the mark was 75% and chance gives 50%. Those cases rest on seven slabs, and no other ligand or sort of surface was tested. With two or more ligands on the atom, one search alone can miss a far lower form. "], "members": [{"member": "1", "note": "[Mg with 1 hfac] → [vacancy] + MgF(hfac). In r²SCAN+rVV10 the vacancy can heal by 1.0 eV.", "r²SCAN+rVV10": 5.98, "HSE06-D3(BJ)": 5.59, "rev-vdW-DF2": 5.05, "RPBE": 3.02, "ωB97M-V": 5.74}, {"member": "2", "note": "[Mg with 2 hfac] → [vacancy] + Mg(hfac)₂. By a learned potential, the surface with 2 hfac on its Mg atom and 2 F fewer is metastable by about 1.1 eV. In r²SCAN+rVV10 the vacancy can heal by 1.0 eV.", "r²SCAN+rVV10": 4.53, "HSE06-D3(BJ)": 3.98, "rev-vdW-DF2": 3.47, "RPBE": 0.32, "ωB97M-V": 4.32}], "agreement": {"margin": 0.03, "all methods but RPBE": {"on_each_member's_sign": {"agree": 2, "disagree": 0}, "on_each_pair's_order": {"agree": 1, "disagree": 0}}, "all methods": {"on_each_member's_sign": {"agree": 2, "disagree": 0}, "on_each_pair's_order": {"agree": 1, "disagree": 0}}, "HSE06-D3(BJ) against r²SCAN+rVV10": {"on_each_member's_sign": {"agree": 2, "disagree": 0}, "on_each_pair's_order": {"agree": 1, "disagree": 0}, "mean_difference": -0.47, "mean_absolute_difference_as_percent_of_the_mean_size": 8.9, "mean_absolute_difference_in_changes_between_members_as_percent_of_their_mean_size": 11.0}, "rev-vdW-DF2 against r²SCAN+rVV10": {"on_each_member's_sign": {"agree": 2, "disagree": 0}, "on_each_pair's_order": {"agree": 1, "disagree": 0}, "mean_difference": -0.995, "mean_absolute_difference_as_percent_of_the_mean_size": 18.9, "mean_absolute_difference_in_changes_between_members_as_percent_of_their_mean_size": 9.0}, "ωB97M-V against r²SCAN+rVV10": {"on_each_member's_sign": {"agree": 2, "disagree": 0}, "on_each_pair's_order": {"agree": 1, "disagree": 0}, "mean_difference": -0.225, "mean_absolute_difference_as_percent_of_the_mean_size": 4.3, "mean_absolute_difference_in_changes_between_members_as_percent_of_their_mean_size": 2.1}, "RPBE against r²SCAN+rVV10": {"on_each_member's_sign": {"agree": 2, "disagree": 0}, "on_each_pair's_order": {"agree": 1, "disagree": 0}, "mean_difference": -3.58, "mean_absolute_difference_as_percent_of_the_mean_size": 68.2, "mean_absolute_difference_in_changes_between_members_as_percent_of_their_mean_size": 86.2}}}, {"quantity": "the energy of the whole removal from this site, in eV", "methods_and_checks": ["A model of a step in thermal atomic layer etching. Materials and reagents are varied systematically, so this pair needn't be a known or workable etch. Each value is the energy of its equation's right side less the left, so a large positive one is a very unfavourable step. What isn't in square brackets is a gas. Each gas is the one written molecule, though some would condense or form dimers, as those of Al and Ga do strongly. Plane-wave PAW DFT, with no zero-point terms. Learned potentials proposed the structures, r²SCAN+rVV10 converged them, and any other method is a single point on those. RPBE has no dispersion term, so can put a state that dispersion binds, as it does a large adsorbed molecule, far too high. This sort missed our check against the temperatures at which chlorosilanes and TiCl₄ begin to etch fluoride powders, which tests only an order. Over 17 cases, the energy of an atom's whole removal from one flat face in r²SCAN+rVV10 put 28 of 38 like pairs (74%) in the measured order, where the mark was 75% and chance gives 50%. Those cases rest on seven slabs, and no other ligand or sort of surface was tested. With two or more ligands on the atom, one search alone can miss a far lower form. "], "members": [{"member": "1", "note": "[surface] + Hhfac → [vacancy] + MgF(hfac) + HF. In r²SCAN+rVV10 the vacancy can heal by 1.0 eV.", "r²SCAN+rVV10": 5.29, "HSE06-D3(BJ)": 5.02, "rev-vdW-DF2": 4.64, "RPBE": 3.64, "ωB97M-V": 5.05}, {"member": "2", "note": "[surface] + 2 Hhfac → [vacancy] + Mg(hfac)₂ + 2 HF. In r²SCAN+rVV10 the vacancy can heal by 1.0 eV.", "r²SCAN+rVV10": 4.31, "HSE06-D3(BJ)": 4.04, "rev-vdW-DF2": 3.79, "RPBE": 2.89, "ωB97M-V": 4.08}], "agreement": {"margin": 0.03, "all methods but RPBE": {"on_each_member's_sign": {"agree": 2, "disagree": 0}, "on_each_pair's_order": {"agree": 1, "disagree": 0}}, "all methods": {"on_each_member's_sign": {"agree": 2, "disagree": 0}, "on_each_pair's_order": {"agree": 1, "disagree": 0}}, "HSE06-D3(BJ) against r²SCAN+rVV10": {"on_each_member's_sign": {"agree": 2, "disagree": 0}, "on_each_pair's_order": {"agree": 1, "disagree": 0}, "mean_difference": -0.27, "mean_absolute_difference_as_percent_of_the_mean_size": 5.6, "mean_absolute_difference_in_changes_between_members_as_percent_of_their_mean_size": 0.0}, "rev-vdW-DF2 against r²SCAN+rVV10": {"on_each_member's_sign": {"agree": 2, "disagree": 0}, "on_each_pair's_order": {"agree": 1, "disagree": 0}, "mean_difference": -0.585, "mean_absolute_difference_as_percent_of_the_mean_size": 12.2, "mean_absolute_difference_in_changes_between_members_as_percent_of_their_mean_size": 13.3}, "ωB97M-V against r²SCAN+rVV10": {"on_each_member's_sign": {"agree": 2, "disagree": 0}, "on_each_pair's_order": {"agree": 1, "disagree": 0}, "mean_difference": -0.235, "mean_absolute_difference_as_percent_of_the_mean_size": 4.9, "mean_absolute_difference_in_changes_between_members_as_percent_of_their_mean_size": 1.0}, "RPBE against r²SCAN+rVV10": {"on_each_member's_sign": {"agree": 2, "disagree": 0}, "on_each_pair's_order": {"agree": 1, "disagree": 0}, "mean_difference": -1.53, "mean_absolute_difference_as_percent_of_the_mean_size": 32.0, "mean_absolute_difference_in_changes_between_members_as_percent_of_their_mean_size": 23.5}}}, {"quantity": "the energy of the whole removal from the bulk crystal, in eV", "methods_and_checks": ["A model of a step in thermal atomic layer etching. Materials and reagents are varied systematically, so this pair needn't be a known or workable etch. Each value is the energy of its equation's right side less the left, so a large positive one is a very unfavourable step. What isn't in square brackets is a gas. Each gas is the one written molecule, though some would condense or form dimers, as those of Al and Ga do strongly. Plane-wave PAW DFT, with no zero-point terms. Learned potentials proposed the structures, r²SCAN+rVV10 converged them, and any other method is a single point on those. RPBE has no dispersion term, so can put a state that dispersion binds, as it does a large adsorbed molecule, far too high. This sort missed our check against the temperatures at which chlorosilanes and TiCl₄ begin to etch fluoride powders, which tests only an order. Over 17 cases, the energy of an atom's whole removal from one flat face in r²SCAN+rVV10 put 28 of 38 like pairs (74%) in the measured order, where the mark was 75% and chance gives 50%. Those cases rest on seven slabs, and no other ligand or sort of surface was tested. With two or more ligands on the atom, one search alone can miss a far lower form. "], "members": [{"member": "1", "note": "[Mg's share of the crystal] + Hhfac → MgF(hfac) + HF.", "r²SCAN+rVV10": 3.46, "HSE06-D3(BJ)": 3.31, "rev-vdW-DF2": 3.03, "RPBE": 2.31, "ωB97M-V": 3.27}, {"member": "2", "note": "[Mg's share of the crystal] + 2 Hhfac → Mg(hfac)₂ + 2 HF.", "r²SCAN+rVV10": 2.48, "HSE06-D3(BJ)": 2.32, "rev-vdW-DF2": 2.18, "RPBE": 1.55, "ωB97M-V": 2.3}], "agreement": {"margin": 0.03, "all methods but RPBE": {"on_each_member's_sign": {"agree": 2, "disagree": 0}, "on_each_pair's_order": {"agree": 1, "disagree": 0}}, "all methods": {"on_each_member's_sign": {"agree": 2, "disagree": 0}, "on_each_pair's_order": {"agree": 1, "disagree": 0}}, "HSE06-D3(BJ) against r²SCAN+rVV10": {"on_each_member's_sign": {"agree": 2, "disagree": 0}, "on_each_pair's_order": {"agree": 1, "disagree": 0}, "mean_difference": -0.155, "mean_absolute_difference_as_percent_of_the_mean_size": 5.2, "mean_absolute_difference_in_changes_between_members_as_percent_of_their_mean_size": 1.0}, "rev-vdW-DF2 against r²SCAN+rVV10": {"on_each_member's_sign": {"agree": 2, "disagree": 0}, "on_each_pair's_order": {"agree": 1, "disagree": 0}, "mean_difference": -0.365, "mean_absolute_difference_as_percent_of_the_mean_size": 12.3, "mean_absolute_difference_in_changes_between_members_as_percent_of_their_mean_size": 13.3}, "ωB97M-V against r²SCAN+rVV10": {"on_each_member's_sign": {"agree": 2, "disagree": 0}, "on_each_pair's_order": {"agree": 1, "disagree": 0}, "mean_difference": -0.185, "mean_absolute_difference_as_percent_of_the_mean_size": 6.2, "mean_absolute_difference_in_changes_between_members_as_percent_of_their_mean_size": 1.0}, "RPBE against r²SCAN+rVV10": {"on_each_member's_sign": {"agree": 2, "disagree": 0}, "on_each_pair's_order": {"agree": 1, "disagree": 0}, "mean_difference": -1.04, "mean_absolute_difference_as_percent_of_the_mean_size": 35.0, "mean_absolute_difference_in_changes_between_members_as_percent_of_their_mean_size": 22.4}}}]}